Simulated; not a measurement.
{"material": "Yb₃Si₅ on O-terminated diamond(111)", "family": "contacts to diamond", "design": {"semiconductor": "diamond", "face": "(111)", "contact": "Yb3Si5", "termination": "O"}, "name": "Yb₃Si₅ on O-terminated diamond(111)", "semiconductor": "diamond", "semiconductor_face": "(111)", "contact": "Yb3Si5", "contact_structure": "AlB₂ type with ordered vacancies", "contact_space_group": "P-62m", "spin": "none, so any magnetic order is left out", "terminating_element": "O", "segregated_element": null, "method": "Periodic cells of alternating semiconductor and contact, each with two interfaces and its own orientation of the contact, which takes the strain. The learned potential PET-MAD chose each cell's endings and arrangement. Our DFT code then relaxed all but the semiconductor's middle in r²SCAN (PAW, 480 eV). A barrier joins r²SCAN's Fermi level to the bulk's HSE06 band edges through the electrostatic potential in that middle, with spin–orbit coupling in the valence edge. It and the interface energy are means of the cell's two interfaces. The interface energy is against the bulk semiconductor and the strained contact, whose strain energy is r²SCAN's, at the chemical potentials given, which are in the middle of any range that is left free, and against the pure element for any added atoms. What any stress in that crystal adds to their difference is taken out. The comparison with measurements doesn't test that strain energy. The interface energy with no reservoir has each cell at the potentials that favour it least, of those that the two crystals allow. A relaxation has settled once its forces are under 0.12 eV/Å and the next step promises under 0.03 eV, or once they are under 0.35 eV/Å and two steps have gained under 0.03 eV.", "check_against_measurements": {"summary": "This method failed its comparison with measurements on such contacts. Against published hole barriers of 38 contacts on bare or terminated diamond, it was 0.62 eV off (root mean square), and 0.31 eV too high on average. The difference between two contacts or terminations was 0.66 eV off, which ties with the 0.67 eV of predicting none. Compounds and interface energies are unchecked. That comparison came before terminated faces were made to keep their order, and a rerun of most of those cases was no better. The calculated gap is 5.30 eV, against a measured 5.47 (as quoted by Baumann and Nemanich, Journal of Applied Physics 83, 2072, 1998). So these values are this method's, and aren't known to be a real contact's.", "properties": {}}, "notes": ["with one cell, the barrier is that of the arrangement found, and another search could give a different one", "the interface energy includes the added atoms' binding, against their own gas or crystal, so it can be negative", "every interface is clean and at 0 K; the search lets the outer 3 to 4 Å of each crystal mix, which for a reactive metal can take up most or all of the contact, as that may be only 11 Å thick", "the search is short and can miss the lowest arrangement, and the barriers have no image lowering or band bending", "the k-mesh is shifted to leave out the zone's centre, so states at a band's very edge aren't sampled; a negative barrier means that the Fermi level lies in the band, and its size is rough", "VASP supplied the band edges' small steps from the k-mesh to the true extrema, and the spin–orbit shift", "each face has one terminating atom for each of its outer atoms, and the search favoured arrangements that keep that layer on it under the contact"], "electron_barrier_eV": 2.46, "hole_barrier_eV": 2.84, "hse06_band_gap_eV": 5.3, "interface_energy_J_per_m2": -4.76, "interface_energy_with_no_reservoir_J_per_m2": -4.66, "values_are": "means over the cells", "cells_without_a_result": 0, "barrier_standard_error_eV": 0.52, "barrier_standard_error_is": "from the 0.52 eV by which such a contact's cells usually scatter", "chemical_potentials_against_the_elements_eV": {"C": 0.0, "Yb": -0.79, "Si": -0.47}, "cells": [{"contact_face": "(0001)", "contact_strains_percent": [0.0, 0.0], "area_angstrom2": 38.4, "formula": "C140O14Si16Yb9", "electron_barrier_eV": 2.46, "hole_barrier_eV": 2.84, "interface_energy_J_per_m2": -4.76, "k_mesh": [6, 6, 1], "largest_force_eV_per_angstrom": 0.187, "relaxation_settled": true, "thickest_mixed_layer_angstrom": 0.0, "contact_atoms": 25, "contact_atoms_over_3.6_angstrom_from_the_semiconductors": 19, "structure_from_the_learned_potential": {"lattice_angstrom": [[-1.259, 6.541, 0.0], [-5.035, -4.361, 0.0], [-1.72, 2.084, 37.371]], "species": ["Yb", "Yb", "Yb", "Si", "Si", "Si", "O", "O", "O", "O", "O", "O", "O", "C", "C", "C", "C", "C", "C", "C", "C", "C", "C", "C", "C", "C", "C", "C", "C", "C", "C", "C", "C", "C", "C", "C", "C", "C", "C", "C", "C", "C", "C", "C", "C", "C", "C", "C", "C", "C", "C", "C", "C", "C", "C", "C", "C", "C", "C", "C", "C", "C", "C", "C", "C", "C", "C", "C", "C", "C", "C", "C", "C", "C", "C", "C", "C", "C", "C", "C", "C", "C", "C", "C", "C", "C", "C", "C", "C", "C", "C", "C", "C", "C", "C", "C", "C", "C", "C", "C", "C", "C", "C", "C", "C", "C", "C", "C", "C", "C", "C", "C", "C", "C", "C", "C", "C", "C", "C", "C", "C", "C", "C", "C", "C", "C", "C", "C", "C", "C", "C", "C", "C", "C", "C", "C", "C", "C", "C", "C", "C", "C", "C", "C", "C", "C", "C", "C", "C", "C", "C", "C", "C", "O", "O", "O", "O", "O", "O", "O", "Si", "Si", "Si", "Yb", "Yb", "Yb", "Si", "Si", "Si", "Si", "Si", "Yb", "Yb", "Yb", "Si", "Si", "Si", "Si", "Si"], "cartesian_positions_angstrom": [[-2.336, 1.901, -13.34], [-6.166, 1.192, -13.203], [-3.648, -1.712, -13.118], [-3.956, 2.278, -10.815], [-2.303, -0.096, -10.762], [-1.152, 3.626, -10.747], [-3.721, 0.754, -9.955], [-1.264, 5.061, -9.931], [-2.536, 2.905, -9.929], [-5.023, -1.466, -9.894], [-2.539, -1.46, -9.905], [-1.232, 0.751, -9.889], [-5.067, 2.922, -9.868], [-1.26, 5.083, -8.493], [-5.038, -1.454, -8.481], [-2.52, -1.45, -8.484], [-1.253, 0.728, -8.475], [-5.041, 2.907, -8.471], [-3.769, 0.735, -8.449], [-2.525, 2.908, -8.436], [-1.258, -0.729, -7.97], [-5.041, 1.453, -7.975], [-5.034, -2.905, -7.967], [-3.777, -0.728, -7.973], [-3.783, 3.641, -7.963], [-2.513, 1.456, -7.954], [-1.258, 3.638, -7.962], [-1.256, -0.726, -6.425], [-5.035, -2.906, -6.421], [-5.036, 1.451, -6.425], [-2.516, 1.456, -6.414], [-3.778, 3.637, -6.421], [-3.777, -0.723, -6.421], [-1.26, 3.635, -6.419], [-3.777, 2.181, -5.909], [-2.519, 4.362, -5.907], [-5.034, 0.001, -5.907], [0.002, -0.002, -5.907], [-1.257, 2.18, -5.904], [-3.776, -2.18, -5.906], [-2.516, 0.0, -5.907], [-5.034, 0.002, -4.366], [-2.518, 4.361, -4.367], [-5.036, -4.36, -4.368], [-1.258, 2.183, -4.367], [-3.776, -2.178, -4.366], [-3.777, 2.181, -4.369], [-2.516, 0.0, -4.368], [-5.034, -1.451, -3.854], [-1.259, 5.087, -3.855], [-3.774, 0.729, -3.853], [-5.036, 2.908, -3.857], [-1.259, 0.729, -3.854], [-2.519, 2.907, -3.853], [-2.518, -1.452, -3.854], [-5.036, -1.454, -2.313], [-1.259, 5.088, -2.313], [-3.777, 0.727, -2.313], [-5.036, 2.907, -2.313], [-1.259, 0.727, -2.313], [-2.518, 2.907, -2.313], [-2.518, -1.454, -2.313], [-3.777, -0.727, -1.799], [-5.036, 1.454, -1.799], [-2.518, 1.454, -1.799], [-3.777, 3.634, -1.799], [-5.036, -2.907, -1.799], [-1.259, 3.634, -1.799], [-1.259, -0.727, -1.799], [-3.777, -0.727, -0.257], [-5.036, 1.454, -0.257], [-2.518, 1.454, -0.257], [-3.777, 3.634, -0.257], [-5.036, -2.907, -0.257], [-1.259, 3.634, -0.257], [-1.259, -0.727, -0.257], [-2.518, 0.0, 0.257], [-3.777, 2.18, 0.257], [-1.259, 2.18, 0.257], [-2.518, 4.361, 0.257], [-3.777, -2.18, 0.257], [-5.036, 0.0, 0.257], [-1.259, 6.541, 0.257], [-2.518, 0.0, 1.799], [-3.777, 2.18, 1.799], [-1.259, 2.18, 1.799], [-2.518, 4.361, 1.799], [-3.777, -2.18, 1.799], [-5.036, 0.0, 1.799], [-1.259, 6.541, 1.799], [-1.259, 0.727, 2.313], [-2.518, 2.907, 2.313], [-5.036, -1.454, 2.313], [-1.259, 5.088, 2.313], [-2.518, -1.454, 2.313], [-3.777, 0.727, 2.313], [-5.036, 2.907, 2.313], [-1.26, 0.724, 3.852], [-2.517, 2.907, 3.853], [-5.038, -1.453, 3.854], [-1.262, 5.085, 3.85], [-2.521, -1.455, 3.854], [-3.778, 0.725, 3.852], [-5.037, 2.905, 3.856], [-1.26, 3.635, 4.367], [-2.517, 1.452, 4.363], [-3.776, 3.633, 4.368], [-1.258, -0.729, 4.363], [-5.038, -2.906, 4.36], [-3.78, -0.728, 4.365], [-5.039, 1.447, 4.361], [-1.262, 3.632, 5.904], [-2.521, 1.452, 5.905], [-3.779, 3.633, 5.908], [-5.04, -2.906, 5.902], [-3.783, -0.728, 5.904], [-1.263, -0.729, 5.9], [-5.043, 1.451, 5.902], [-1.262, 2.181, 6.417], [-0.007, -0.001, 6.416], [-3.78, -2.181, 6.417], [-3.782, 2.178, 6.418], [-2.518, 4.362, 6.415], [-5.042, -0.003, 6.419], [-2.521, -0.005, 6.415], [-3.783, 2.179, 7.96], [-1.266, 2.18, 7.956], [-0.007, 0.002, 7.959], [-3.784, -2.18, 7.962], [-2.522, 4.362, 7.957], [-2.523, -0.004, 7.958], [-5.042, -0.003, 7.961], [-1.267, 0.729, 8.465], [-3.784, 0.725, 8.468], [-5.039, 2.907, 8.476], [-2.524, 2.907, 8.47], [-1.265, 5.088, 8.475], [-2.518, -1.458, 8.476], [-5.046, -1.456, 8.476], [-1.262, 0.727, 10.004], [-3.791, 0.722, 10.008], [-2.523, 2.91, 10.011], [-5.036, 2.906, 10.018], [-1.264, 5.088, 10.023], [-5.044, -1.455, 10.017], [-2.526, -1.463, 10.026], [-2.529, 1.446, 10.48], [-1.268, -0.72, 10.497], [-3.786, -0.734, 10.515], [-5.045, 1.452, 10.525], [-3.778, 3.627, 10.543], [-5.036, -2.905, 10.521], [-1.264, 3.634, 10.529], [-3.804, -0.753, 11.915], [-5.04, 1.433, 11.947], [-5.039, -2.876, 11.934], [-1.244, 3.636, 11.943], [-3.757, 3.614, 11.982], [-2.533, 1.432, 11.981], [-1.259, -0.676, 12.009], [-6.104, 2.315, 12.808], [-2.458, 2.995, 12.8], [-2.693, -0.11, 12.861], [-5.358, 0.359, 15.171], [-4.099, 4.0, 15.247], [-1.585, 1.092, 15.389], [-1.781, 3.216, 17.499], [-4.554, -3.767, 17.503], [-3.457, -0.519, 17.478], [-2.427, 5.459, 17.511], [-3.683, 1.822, 17.508], [-1.616, 1.074, 19.709], [-5.368, 0.421, 19.714], [-4.057, 3.995, 19.717], [-1.758, 3.2, 21.968], [-4.567, -3.772, 21.93], [-3.444, -0.501, 21.942], [-2.419, 5.458, 21.907], [-3.676, 1.824, 21.9]]}, "structure_relaxed_in_r2scan": {"lattice_angstrom": [[-1.259, 6.541, 0.0], [-5.035, -4.361, 0.0], [-1.576, 2.073, 36.469]], "species": ["Yb", "Yb", "Yb", "Si", "Si", "Si", "O", "O", "O", "O", "O", "O", "O", "C", "C", "C", "C", "C", "C", "C", "C", "C", "C", "C", "C", "C", "C", "C", "C", "C", "C", "C", "C", "C", "C", "C", "C", "C", "C", "C", "C", "C", "C", "C", "C", "C", "C", "C", "C", "C", "C", "C", "C", "C", "C", "C", "C", "C", "C", "C", "C", "C", "C", "C", "C", "C", "C", "C", "C", "C", "C", "C", "C", "C", "C", "C", "C", "C", "C", "C", "C", "C", "C", "C", "C", "C", "C", "C", "C", "C", "C", "C", "C", "C", "C", "C", "C", "C", "C", "C", "C", "C", "C", "C", "C", "C", "C", "C", "C", "C", "C", "C", "C", "C", "C", "C", "C", "C", "C", "C", "C", "C", "C", "C", "C", "C", "C", "C", "C", "C", "C", "C", "C", "C", "C", "C", "C", "C", "C", "C", "C", "C", "C", "C", "C", "C", "C", "C", "C", "C", "C", "C", "C", "O", "O", "O", "O", "O", "O", "O", "Si", "Si", "Si", "Yb", "Yb", "Yb", "Si", "Si", "Si", "Si", "Si", "Yb", "Yb", "Yb", "Si", "Si", "Si", "Si", "Si"], "cartesian_positions_angstrom": [[-2.379, 1.853, -13.205], [-6.33, 1.087, -13.125], [-3.728, -1.616, -13.061], [-3.906, 2.276, -10.862], [-2.358, -0.054, -10.781], [-1.179, 3.622, -10.771], [-3.728, 0.76, -9.906], [-1.25, 5.053, -9.916], [-2.529, 2.919, -9.888], [-5.038, -1.457, -9.884], [-2.531, -1.439, -9.895], [-1.235, 0.735, -9.878], [-5.046, 2.903, -9.886], [-1.26, 5.076, -8.504], [-5.037, -1.454, -8.489], [-2.522, -1.447, -8.493], [-1.254, 0.723, -8.488], [-5.038, 2.904, -8.496], [-3.769, 0.732, -8.453], [-2.525, 2.91, -8.44], [-1.256, -0.73, -7.975], [-5.036, 1.45, -7.98], [-5.034, -2.908, -7.978], [-3.777, -0.725, -7.969], [-3.785, 3.638, -7.967], [-2.513, 1.455, -7.95], [-1.258, 3.632, -7.957], [-1.256, -0.729, -6.43], [-5.033, -2.909, -6.43], [-5.036, 1.452, -6.432], [-2.51, 1.453, -6.415], [-3.78, 3.638, -6.423], [-3.779, -0.727, -6.424], [-1.261, 3.636, -6.418], [-3.774, 2.179, -5.913], [-2.52, 4.363, -5.907], [-5.036, 0.002, -5.911], [0.002, -0.002, -5.914], [-1.253, 2.182, -5.905], [-3.778, -2.18, -5.907], [-2.516, -0.003, -5.911], [-5.036, 0.001, -4.37], [-2.517, 4.36, -4.367], [-5.034, -4.361, -4.371], [-1.256, 2.179, -4.365], [-3.777, -2.179, -4.365], [-3.78, 2.183, -4.371], [-2.516, -0.003, -4.369], [-5.035, -1.452, -3.853], [-1.258, 5.088, -3.854], [-3.776, 0.727, -3.857], [-5.036, 2.908, -3.853], [-1.257, 0.724, -3.854], [-2.517, 2.906, -3.855], [-2.516, -1.456, -3.853], [-5.036, -1.454, -2.313], [-1.259, 5.088, -2.313], [-3.777, 0.727, -2.313], [-5.036, 2.907, -2.313], [-1.259, 0.727, -2.313], [-2.518, 2.907, -2.313], [-2.518, -1.454, -2.313], [-3.777, -0.727, -1.799], [-5.036, 1.454, -1.799], [-2.518, 1.454, -1.799], [-3.777, 3.634, -1.799], [-5.036, -2.907, -1.799], [-1.259, 3.634, -1.799], [-1.259, -0.727, -1.799], [-3.777, -0.727, -0.257], [-5.036, 1.454, -0.257], [-2.518, 1.454, -0.257], [-3.777, 3.634, -0.257], [-5.036, -2.907, -0.257], [-1.259, 3.634, -0.257], [-1.259, -0.727, -0.257], [-2.518, 0.0, 0.257], [-3.777, 2.18, 0.257], [-1.259, 2.18, 0.257], [-2.518, 4.361, 0.257], [-3.777, -2.18, 0.257], [-5.036, 0.0, 0.257], [-1.259, 6.541, 0.257], [-2.518, 0.0, 1.799], [-3.777, 2.18, 1.799], [-1.259, 2.18, 1.799], [-2.518, 4.361, 1.799], [-3.777, -2.18, 1.799], [-5.036, 0.0, 1.799], [-1.259, 6.541, 1.799], [-1.259, 0.727, 2.313], [-2.518, 2.907, 2.313], [-5.036, -1.454, 2.313], [-1.259, 5.088, 2.313], [-2.518, -1.454, 2.313], [-3.777, 0.727, 2.313], [-5.036, 2.907, 2.313], [-1.258, 0.727, 3.853], [-2.518, 2.906, 3.854], [-5.035, -1.455, 3.855], [-1.258, 5.09, 3.855], [-2.518, -1.454, 3.855], [-3.777, 0.726, 3.853], [-5.035, 2.907, 3.853], [-1.259, 3.634, 4.367], [-2.517, 1.452, 4.369], [-3.776, 3.632, 4.369], [-1.259, -0.726, 4.371], [-5.034, -2.909, 4.371], [-3.776, -0.727, 4.371], [-5.033, 1.455, 4.37], [-1.258, 3.636, 5.908], [-2.516, 1.452, 5.91], [-3.776, 3.633, 5.909], [-5.033, -2.91, 5.913], [-3.778, -0.728, 5.912], [-1.261, -0.73, 5.913], [-5.033, 1.452, 5.911], [-1.256, 2.182, 6.421], [0.002, -0.005, 6.426], [-3.774, -2.182, 6.426], [-3.774, 2.18, 6.423], [-2.517, 4.357, 6.428], [-5.036, -0.001, 6.429], [-2.52, -0.002, 6.43], [-3.779, 2.179, 7.962], [-1.255, 2.181, 7.961], [0.004, 0.001, 7.968], [-3.772, -2.181, 7.968], [-2.521, 4.357, 7.968], [-2.517, 0.001, 7.972], [-5.039, -0.002, 7.972], [-1.255, 0.729, 8.477], [-3.782, 0.726, 8.484], [-5.03, 2.909, 8.487], [-2.517, 2.901, 8.475], [-1.264, 5.086, 8.482], [-2.516, -1.455, 8.488], [-5.031, -1.457, 8.489], [-1.257, 0.729, 10.012], [-3.787, 0.724, 10.027], [-2.511, 2.905, 10.012], [-5.031, 2.909, 10.031], [-1.263, 5.084, 10.029], [-5.03, -1.453, 10.038], [-2.516, -1.459, 10.036], [-2.523, 1.448, 10.495], [-1.261, -0.721, 10.515], [-3.772, -0.729, 10.554], [-5.048, 1.454, 10.551], [-3.763, 3.625, 10.558], [-5.029, -2.906, 10.549], [-1.256, 3.629, 10.555], [-3.776, -0.732, 11.944], [-5.058, 1.446, 11.95], [-5.031, -2.884, 11.939], [-1.262, 3.623, 11.951], [-3.744, 3.62, 11.968], [-2.532, 1.449, 11.943], [-1.266, -0.665, 11.968], [-6.162, 2.291, 12.844], [-2.478, 2.969, 12.839], [-2.66, -0.053, 12.91], [-5.34, 0.474, 15.196], [-3.978, 3.926, 15.259], [-1.619, 0.982, 15.31], [-1.671, 3.151, 17.251], [-4.53, -3.755, 17.268], [-3.438, -0.569, 17.269], [-2.385, 5.408, 17.218], [-3.64, 1.807, 17.237], [-1.65, 0.971, 19.286], [-5.34, 0.474, 19.296], [-3.93, 3.929, 19.292], [-1.662, 3.158, 21.375], [-4.528, -3.776, 21.368], [-3.428, -0.554, 21.373], [-2.39, 5.412, 21.303], [-3.629, 1.807, 21.306]]}}], "notes_on_the_results": {"notes": ["the search could add or remove atoms at the chemical potentials given, as if from a reservoir, and the interface energy includes what that gained; had the two crystals been their only source, with pure elements left over, the same cells would give −4.66 J/m², or less if those elements reacted in turn", "the learned potential has this contact's own cell up to 6% from r²SCAN's, so its choice of cells is less sure"]}, "run_times": ["structure search with the learned potential PET-MAD (179 atoms): 912 s on 16 vCPUs (Intel Xeon).", "r²SCAN relaxation in our DFT code (179 atoms): 1,773 s on 16 vCPUs (Intel Xeon).", "r²SCAN single point in our DFT code (179 atoms): 5,534 s on 16 vCPUs (Intel Xeon).", "r²SCAN relaxation of the bulk contact, strained and unstrained, in our DFT code (8 atoms): 45 s on 4 vCPUs (AMD EPYC)."]}